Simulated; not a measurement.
{"formula": "AgCu2Br6", "space_group": "C2/c", "property": "Bader charges", "method": {"name": "r²SCAN+U+rVV10 (U = 3 eV on Cu), with Bader's analysis of the density", "program": "our DFT code", "known_error": "In our tests on over 100 crystals, our DFT code's and VASP's mean charges of an element differed by 0.01 e in the median, and by about 0.3 e at most, in perchlorates, where our DFT code's match a calculation with all the electrons."}, "notes": ["Sites are numbered by element in the order of the structure's list, and are given only where an element's atoms differ by 0.05 e or more.", "A Bader charge is not an oxidation state: in a salt it's usually smaller, and in an alloy it also counts how the atoms share the space.", "Our own script averages the atoms' charges, and gives any maximum of the density on a bond between two like atoms of a non-metal or metalloid to those atoms.", "Electrons between the atoms, as in an electride, count as an atom's unless the density has a maximum there.", "The remaining notes are on the crystal's structure and ground state.", "r²SCAN+U+rVV10 can choose the wrong magnetic order, or give one to a crystal that really has none."], "caution": "The crystal's structure or ground state is in some doubt; see the notes after the results.", "structure": {"cell": {"a": 12.259, "b": 10.731, "c": 7.199, "beta": 90.92}, "sites": [["Ag", "4e", 0, 0.1039, 0.25], ["Cu", "8f", 0.1797, 0.4382, 0.3096], ["Br", "8f", 0.1237, 0.0695, 0.6414], ["Br", "8f", 0.1245, 0.265, 0.1137], ["Br", "8f", 0.1308, 0.3923, 0.6177]], "relaxed_in": "r²SCAN+U+rVV10 (U = 3 eV on Cu)", "starting_structure": "a calculated one from the Alexandria database"}, "values": {"mean_charges_e": {"Ag": 0.68, "Cu": 0.68, "Br": -0.34}, "charges_of_unlike_sites_e": {"Br1": -0.32, "Br2": -0.32, "Br3": -0.38}, "mean_basin_volumes_Å3": {"Ag": 17.8, "Cu": 14.4, "Br": 31.7}}, "ground_state": {"method": "r²SCAN+U+rVV10", "program": "our DFT code", "energy_above_hull_meV_per_atom": 97, "magnetic_order": "ferromagnetic", "kind_of_order_is_decided_in_this_method": false}, "notes_on_the_results": {"notes": ["The remaining notes are on the crystal's structure and ground state.", "The magnetic order is undecided, since the lowest states are too close to rank with confidence.", "The crystal comes out as a metal with its U, which suits insulators: a U favours moments, and an order of charges or orbitals that would open a gap can be missed."]}, "run_times": {"this_property": ["Our DFT code, r²SCAN+U+rVV10 single point with Bader charges (18 atoms, 192 k-points, spin-polarised): 3.4 min on 16 vCPUs (Intel Xeon)."]}}